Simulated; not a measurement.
{"formula": "HoRh2B2C", "space_group": "I4/mmm", "property": "electric field gradients and quadrupole couplings", "method": {"name": "r²SCAN", "program": "our DFT code", "known_error": "In our tests on 74 crystals, 83 quadrupole couplings of various elements lay typically 10% from the measured ones, and within 25% four times in five, though small ones can be far off."}, "notes": ["The gradients are for atoms at rest. Vzz is the tensor's principal value of largest size. A coupling is the size of eQVzz/h, for the isotope's tabulated quadrupole moment Q (Stone, IAEA, INDC(NDS)-0833, 2021).", "In our tests on five metals of lanthanides with 4f in the core, each relaxed in both codes, our DFT code's and VASP's gradients at atoms other than the lanthanide and Pt differed by up to a quarter, and small ones and their asymmetries by more.", "Any hyperfine field from the 4f moments of Ho is left out.", "The remaining notes are on the crystal's structure and ground state.", "Ho is calculated as trivalent, with its 4f electrons held in the core, so their moment and levels are left out. Its PAW file is pslibrary's, regenerated with an added f projector that was set by agreement with VASP."], "caution": "Some of these results are doubtful; see the notes after them.", "values": {"sites": {"Ho": {"Vzz_1e21_V_per_m2": null}, "Rh": {"Vzz_1e21_V_per_m2": 12.7, "asymmetry": 0.0}, "B": {"Vzz_1e21_V_per_m2": -1.48, "asymmetry": 0.0, "Vzz_axis": "along c (towards a neighbouring C)", "isotope": "11B", "quadrupole_coupling_size_MHz": 1.45, "highest_NQR_line_MHz": 0.727}, "C": {"Vzz_1e21_V_per_m2": -2.79, "asymmetry": 0.0}}}, "structure": {"cell": {"a": 3.755, "c": 10.338}, "sites": [["Ho", "2a", 0, 0, 0], ["Rh", "4d", 0, 0.5, 0.25], ["B", "4e", 0, 0, 0.3557], ["C", "2b", 0, 0, 0.5]], "relaxed_in": "r²SCAN", "starting_structure": "a calculated one from the Materials Project"}, "ground_state": {"method": "r²SCAN", "program": "our DFT code", "energy_above_hull_meV_per_atom": 3, "magnetic_order_without_4f_moments": "none"}, "notes_on_the_results": {"notes": ["In 10²¹ V/m², Vzz comes out as −0.22 (asymmetry 0.00) at Ho. That isn't given as a value, since the 4f electrons are frozen as a round shell, which leaves out their own gradient.", "By Löwdin's projections, B's p orbital along the axis of Vzz holds 0.93 electrons, and the two across it 0.81 each on average. These counts move charge from anions to cations, so they compare only between sites with like neighbours, and to about 0.03 electron. In our tests an imbalance of under 0.2 electron followed the gradient poorly.", "At Rh and C, a coarser mesh of k-points may change the gradient by up to a quarter, or by 0.04 × 10²¹ V/m² where it is small."]}, "run_times": {"this_property": ["Our DFT code, r²SCAN single point with electric field gradients (6 atoms, 6,561 k-points): 10 s on 16 vCPUs (AMD EPYC).", "Our DFT code, r²SCAN single point with electric field gradients (6 atoms, 2,700 k-points): 19 s on 4 vCPUs (AMD EPYC).", "Our DFT code, r²SCAN single point (6 atoms, 1,200 k-points): 12 s on 4 vCPUs (AMD EPYC).", "Together these used 4.7 vCPU-minutes."]}}